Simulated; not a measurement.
{"formula": "Ba2ZnSi2O7", "space_group": "C2/c", "property": "phonon spectrum", "method": {"name": "harmonic phonons by finite displacements in r²SCAN", "program": "The DFT code for the forces and phonopy 4.13 for the interpolation, with our own scripts for the force constants and sums", "known_error": "In our tests of r²SCAN on insulators without moments, the highest optical frequency at Γ, without any longitudinal shift, was typically 1.3% from the measured one (91 crystals) and the entropy at 298 K 1.2% (62), with nine in ten within about 6 and 4%, but one soft polar mode was 30% too low."}, "notes": ["The force constants are from frozen waves at 6 distinct wavevectors, on a superlattice that is at least 13 Å across.", "The LO–TO splitting is from Born charges and ε∞ found by perturbation theory with r²SCAN.", "The optical frequencies at Γ are without the shift of the longitudinal modes.", "The sums over the modes are given whether or not the crystal survives to each temperature, and leave out anharmonicity and thermal expansion.", "An instability between the calculated wavevectors could be missed, as could a weak one to a uniform strain.", "The Debye temperature is that of a Debye spectrum with the same mean frequency, and can lie far from the usual one, which rests on the sound waves.", "The dispersion's lines are in the reciprocal axes of the conventional cell, and run from Γ up to the wave that doubles the primitive cell. A point with * is interpolated, which is least sure for the lowest branches, and can make a real mode imaginary. At ζ = 0 the longitudinal modes have their shift for that direction.", "Wavevectors q are in the reciprocal axes of the conventional cell. After ≡ comes the shortest equivalent one.", "The remaining notes are on the crystal's structure and ground state.", "The gap in r²SCAN is typically 20 to 30% too narrow, by our tests."], "values": {"has_imaginary_modes": false, "highest_frequency_cm-1": 1051, "optical_frequencies_at_gamma_cm-1": [71, 76, 76, 88, 89, 96, 99, 101, 105, 112, 116, 124, 130, 132, 148, 150, 151, 169, 173, 174, 179, 184, 185, 187, 192, 206, 210, 226, 239, 272, 278, 283, 294, 298, 334, 344, 359, 410, 437, 439, 446, 447, 449, 459, 471, 477, 478, 506, 527, 539, 540, 546, 559, 629, 646, 814, 819, 892, 893, 895, 907, 912, 956, 959, 961, 979, 979, 979, 984], "highest_longitudinal_frequency_at_gamma_cm-1": 1051, "frequencies_at_zone_boundary_cm-1": {"q = (0, 0, 1/2)": [51, 51, 55, 55, 87, 87, 90, 90, 100, 100, 102, 102, 110, 110, 138, 138, 141, 141, 157, 157, 165, 165, 182, 182, 189, 189, 215, 215, 220, 220, 224, 224, 272, 272, 280, 280, 307, 307, 358, 358, 426, 426, 446, 446, 455, 455, 471, 471, 478, 478, 523, 523, 539, 539, 555, 555, 638, 638, 823, 823, 889, 889, 910, 910, 943, 943, 976, 976, 982, 982, 982, 982], "q = (1/2, 1/2, 0)": [57, 63, 65, 66, 83, 88, 88, 96, 100, 105, 106, 108, 112, 117, 132, 135, 137, 146, 155, 161, 165, 169, 172, 174, 182, 183, 202, 208, 217, 222, 230, 233, 266, 267, 289, 289, 306, 312, 344, 361, 424, 426, 439, 448, 450, 454, 465, 469, 474, 480, 518, 520, 540, 550, 553, 561, 640, 640, 824, 825, 887, 887, 909, 910, 931, 935, 962, 970, 978, 980, 1002, 1014], "q = (1, 0, 0) ≡ (0, 1, 0)": [58, 68, 72, 77, 78, 78, 86, 91, 93, 94, 95, 98, 126, 127, 130, 131, 138, 139, 147, 153, 160, 171, 175, 177, 185, 189, 191, 194, 204, 225, 234, 256, 275, 277, 279, 289, 292, 335, 338, 356, 407, 436, 442, 443, 446, 448, 455, 473, 480, 486, 506, 529, 535, 546, 555, 568, 635, 649, 816, 821, 888, 894, 897, 909, 911, 954, 958, 965, 976, 980, 987, 1049], "q = (1/2, 1/2, 1/2)": [64, 71, 74, 76, 78, 86, 88, 92, 98, 103, 103, 113, 122, 125, 134, 142, 148, 154, 157, 161, 162, 166, 174, 177, 187, 195, 198, 213, 215, 222, 231, 234, 258, 264, 264, 268, 300, 320, 341, 379, 421, 427, 436, 437, 457, 462, 464, 471, 481, 483, 503, 521, 528, 558, 562, 565, 630, 648, 825, 847, 884, 889, 894, 906, 911, 955, 963, 970, 980, 991, 998, 1003], "q = (1, 0, 1/2) ≡ (0, 1, 1/2)": [75, 75, 78, 78, 86, 86, 91, 91, 94, 94, 108, 108, 124, 124, 133, 133, 149, 149, 151, 151, 157, 157, 171, 171, 188, 188, 195, 195, 218, 218, 243, 243, 262, 262, 286, 286, 307, 307, 350, 350, 426, 426, 439, 439, 450, 450, 472, 472, 474, 474, 516, 516, 543, 543, 563, 563, 641, 641, 825, 825, 889, 889, 907, 907, 927, 927, 967, 967, 979, 979, 1013, 1013]}, "dispersion_cm-1": {"(ζ, 0, 0)": {"ζ = 0": [0, 0, 0, 71, 76, 76, 88, 89, 96, 99, 101, 108, 112, 122, 124, 130, 132, 149, 150, 151, 173, 174, 179, 180, 185, 187, 192, 206, 210, 222, 226, 239, 278, 283, 289, 294, 300, 335, 344, 359, 410, 437, 446, 447, 449, 459, 471, 476, 477, 478, 512, 527, 539, 543, 546, 559, 629, 646, 814, 829, 892, 893, 907, 912, 931, 959, 961, 977, 979, 979, 984, 991], "ζ = 1/2*": [53, 54, 73, 82, 84, 87, 88, 92, 98, 102, 103, 108, 109, 123, 132, 134, 139, 144, 158, 159, 163, 170, 173, 175, 184, 187, 194, 217, 220, 220, 225, 238, 263, 268, 284, 292, 308, 309, 343, 363, 424, 425, 438, 447, 451, 454, 466, 468, 475, 482, 520, 523, 539, 545, 556, 561, 639, 641, 824, 826, 887, 887, 908, 911, 932, 938, 962, 975, 980, 984, 985, 1015], "ζ = 1": [58, 68, 72, 77, 78, 78, 86, 91, 93, 94, 95, 98, 126, 127, 130, 131, 138, 139, 147, 153, 160, 171, 175, 177, 185, 189, 191, 194, 204, 225, 234, 256, 275, 277, 279, 289, 292, 335, 338, 356, 407, 436, 442, 443, 446, 448, 455, 473, 480, 486, 506, 529, 535, 546, 555, 568, 635, 649, 816, 821, 888, 894, 897, 909, 911, 954, 958, 965, 976, 980, 987, 1049]}, "(0, ζ, 0)": {"ζ = 0": [0, 0, 0, 71, 76, 76, 88, 89, 96, 99, 101, 105, 112, 116, 125, 130, 132, 148, 151, 156, 169, 173, 175, 179, 184, 185, 192, 206, 207, 226, 236, 254, 272, 278, 283, 294, 298, 334, 344, 359, 410, 437, 439, 446, 448, 457, 459, 471, 477, 478, 506, 527, 540, 546, 555, 559, 637, 646, 814, 819, 893, 893, 895, 907, 912, 956, 959, 962, 979, 979, 984, 1051], "ζ = 1/2*": [28, 41, 73, 73, 78, 80, 85, 89, 93, 101, 101, 106, 108, 111, 122, 131, 136, 145, 151, 155, 164, 172, 173, 180, 185, 186, 191, 201, 203, 230, 237, 248, 277, 278, 280, 291, 295, 335, 340, 357, 409, 435, 439, 445, 448, 450, 457, 472, 481, 483, 508, 527, 534, 548, 555, 564, 635, 648, 815, 820, 889, 895, 896, 908, 910, 955, 959, 962, 977, 980, 987, 1050], "ζ = 1": [58, 68, 72, 77, 78, 78, 86, 91, 93, 94, 95, 98, 126, 127, 130, 131, 138, 139, 147, 153, 160, 171, 175, 177, 185, 189, 191, 194, 204, 225, 234, 256, 275, 277, 279, 289, 292, 335, 338, 356, 407, 436, 442, 443, 446, 448, 455, 473, 480, 486, 506, 529, 535, 546, 555, 568, 635, 649, 816, 821, 888, 894, 897, 909, 911, 954, 958, 965, 976, 980, 987, 1049]}, "(0, 0, ζ)": {"ζ = 0": [0, 0, 0, 71, 76, 76, 88, 89, 96, 99, 101, 109, 112, 122, 124, 130, 132, 148, 150, 151, 173, 174, 179, 180, 185, 187, 192, 206, 210, 219, 226, 239, 275, 278, 283, 294, 314, 334, 344, 359, 410, 439, 446, 447, 449, 459, 471, 474, 477, 478, 512, 527, 539, 543, 546, 559, 629, 646, 814, 825, 892, 893, 907, 912, 940, 959, 961, 978, 979, 979, 984, 985], "ζ = 1/4*": [26, 28, 55, 67, 77, 83, 86, 91, 98, 99, 100, 108, 111, 115, 129, 134, 136, 148, 149, 156, 169, 170, 179, 182, 188, 189, 202, 206, 214, 218, 226, 235, 275, 276, 279, 296, 299, 321, 352, 360, 415, 436, 442, 447, 455, 459, 468, 474, 477, 478, 515, 527, 540, 541, 549, 559, 632, 644, 817, 825, 890, 892, 907, 912, 941, 949, 972, 976, 979, 980, 984, 985], "ζ = 1/2": [51, 51, 55, 55, 87, 87, 90, 90, 100, 100, 102, 102, 110, 110, 138, 138, 141, 141, 157, 157, 165, 165, 182, 182, 189, 189, 215, 215, 220, 220, 224, 224, 272, 272, 280, 280, 307, 307, 358, 358, 426, 426, 446, 446, 455, 455, 471, 471, 478, 478, 523, 523, 539, 539, 555, 555, 638, 638, 823, 823, 889, 889, 910, 910, 943, 943, 976, 976, 982, 982, 982, 982]}}, "density_of_states": {"bin_width_cm-1": 100, "percent_of_modes": [13, 25, 13, 5, 14, 8, 3, 0, 6, 12, 1]}, "mean_frequency_cm-1": 402, "mean_frequency_by_element_cm-1": {"Ba": 101, "Zn": 191, "Si": 583, "O": 467}, "debye_temperature_of_the_mean_frequency_K": 772, "widest_gap_cm-1": 165, "branch_groups": [{"branches": 40, "range_cm-1": [0, 379], "kinetic_energy_percent": {"O": 47, "Ba": 30, "Zn": 14}}, {"branches": 16, "range_cm-1": [407, 568], "kinetic_energy_percent": {"O": 80, "Si": 17}}, {"branches": 2, "range_cm-1": [629, 649], "kinetic_energy_percent": {"O": 53, "Si": 46}}, {"branches": 2, "range_cm-1": [814, 856], "kinetic_energy_percent": {"O": 85, "Si": 15}}, {"branches": 12, "range_cm-1": [883, 1051], "kinetic_energy_percent": {"O": 64, "Si": 36}}], "zero_point_energy_meV_per_atom": 74.8, "vibrational_free_energy_meV_per_atom": {"50 K": 75, "100 K": 72, "200 K": 62, "298 K": 43, "600 K": -46, "1000 K": -219}, "vibrational_entropy_J_per_K_mol_atoms": {"50 K": 1.9, "100 K": 6.3, "200 K": 14.4, "298 K": 21.0, "600 K": 35.2, "1000 K": 47.1}, "isochoric_heat_capacity_J_per_K_mol_atoms": {"50 K": 4.0, "100 K": 8.9, "200 K": 14.6, "298 K": 18.0, "600 K": 22.4, "1000 K": 23.9}, "isochoric_specific_heat_at_298_K_J_per_g_K": 0.425, "mean_on_site_force_constant_N_per_m": {"Ba": 99, "Zn": 191, "Si": 732, "O": 280}, "rms_displacement_along_one_axis_at_298_K_Å": {"Ba": 0.088, "Zn": 0.085, "Si": 0.075, "O": 0.097}, "rms_displacement_along_one_axis_at_0_K_Å": {"Ba": 0.037, "Zn": 0.042, "Si": 0.042, "O": 0.059}, "rms_displacement_by_axis_at_298_K_Å": {"Ba": {"a": 0.089, "b": 0.085, "c": 0.087}, "Zn": {"a": 0.082, "b": 0.093, "c": 0.077}, "Si": {"a": 0.074, "b": 0.075, "c": 0.072}, "O": {"a": 0.099, "b": 0.091, "c": 0.097}}}, "structure": {"cell": {"a": 8.44, "b": 10.74, "c": 8.448, "beta": 111.07}, "sites": [["Ba", "8f", 0.2263, 0.0424, 0.4738], ["Zn", "4e", 0, 0.7416, 0.25], ["Si", "8f", 0.1141, 0.2816, 0.1371], ["O", "4e", 0, 0.3333, 0.25], ["O", "8f", 0.0286, 0.3525, 0.9555], ["O", "8f", 0.1093, 0.1323, 0.1322], ["O", "8f", 0.199, 0.1573, 0.7649]], "relaxed_in": "r²SCAN", "starting_structure": "a measured one from the Crystallography Open Database"}, "ground_state": {"method": "r²SCAN", "program": "dft", "energy_above_hull_meV_per_atom": 0, "magnetic_order": "none"}, "notes_on_the_results": {"notes": ["The zone's boundary is listed only where a wave doubles the cell. The softest mode there has 64% of its kinetic energy on Ba and 18% on O, and moves the atoms mostly along a."]}, "run_times": {"this_property": ["r²SCAN single point, 170 runs: from 11 s (24 atoms, 4×4×4 k-mesh) to 59 s (48 atoms, 32 k-points) on 16 vCPUs, summing to 72 min.", "r²SCAN DFPT permittivity and Born charges with their ground state (24 atoms, 30 k-points, further k-points of its own for the field's response): 23 s on 16 vCPUs (AMD EPYC).", "phonopy, phonon spectrum and thermal properties from given force constants (24 atoms): 8 s on 4 vCPUs (AMD EPYC).", "phonopy, phonon density of states from given force constants (24 atoms): 4 s on 4 vCPUs (AMD EPYC).", "phonopy, phonon dispersion from given force constants (24 atoms): 2 s on 4 vCPUs (AMD EPYC).", "Together these used 19 vCPU-hours."]}}